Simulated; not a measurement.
{"formula": "SnBiAs", "space_group": "C2/m", "property": "plasma frequency and Fermi velocity", "method": {"name": "r²SCAN+rVV10", "program": "The DFT code and BoltzTraP2 26.3.1", "known_error": "In our tests on 28 metals, its plasma frequencies missed the measured ones by 13% in the median and were mostly too high, most of all in the magnets Fe and FeSn, at 1.7 and 2.6 times the measured."}, "notes": ["BoltzTraP2 interpolated the bands from 946 irreducible k-points. The sums over the Fermi surface are at 300 K, without spin–orbit coupling. The plasma frequency is Drude's, unscreened. All electrons are taken to have one mean free path λ, which isn't calculated. Correlations that make electrons heavier are left out."], "values": {"plasma_frequency_eV": 4.5, "rms_fermi_velocity_1e5_m_per_s": 6.92, "resistivity_times_mean_free_path_1e-16_ohm_m2": 17.5, "lowest_plasma_frequency_eV": 3.97, "highest_plasma_frequency_eV": 5.05, "resistivity_times_mean_free_path_along_best_axis_1e-16_ohm_m2": 14.2, "resistivity_times_mean_free_path_along_worst_axis_1e-16_ohm_m2": 21.5}, "structure": {"cell": {"a": 7.031, "b": 4.023, "c": 12.209, "beta": 85.85}, "sites": [["Sn", "4i", 0.1817, 0, 0.4014], ["Bi", "4i", 0.1522, 0, 0.0813], ["As", "4i", 0.5271, 0, 0.2905]], "relaxed_in": "r²SCAN+rVV10", "starting_structure": "a calculated one from the Alexandria database"}, "ground_state": {"method": "r²SCAN+rVV10", "program": "dft", "energy_above_hull_meV_per_atom": 95, "magnetic_order": "none"}, "notes_on_the_results": {"notes": ["The plasma frequency is 5.05 eV along b, 4.40 along [10−1] and 3.97 at 27° from a, with a root mean square of 4.50. On their own k-mesh, these sums have 0.46 states per eV and atom at the Fermi level.", "The resistivity times λ is 14.2 × 10⁻¹⁶ Ω m² along b, 18.2 at 4° from [10−1] and 21.5 at 23° from a, with a harmonic mean of 17.5."]}, "run_times": {"this_property": ["r²SCAN+rVV10 single point with band energies, 5 runs (6 atoms, 300 k-points): from 10 s (bands at 320 k-points) to 20 s (bands at 946 k-points) on 16 vCPUs, summing to 69 s.", "BoltzTraP2, band interpolation and Boltzmann transport, 3 runs (6 atoms, 4 bands): from 6 s (138 irreducible k-points) to 7 s (946 irreducible k-points) on 4 vCPUs (AMD EPYC), summing to 20 s.", "Together these used 20 vCPU-minutes."]}}